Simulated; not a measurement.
{"formula": "La3MnInS7", "space_group": "P6_3", "property": "band gap", "method": {"name": "HSE06, without phonons or spin–orbit coupling", "program": "dft", "known_error": "In our tests on eight chalcogenides of divalent manganese, HSE06 missed the measured gap by 0.3 eV on average, and was about 1 eV too narrow in the one oxide."}, "notes": ["Excitations within a partly filled d shell can absorb light far below this gap.", "HSE06 with spin–orbit coupling isn't set up here for magnets.", "Spin–orbit coupling, which is left out, may change this gap.", "The remaining notes are on the crystal's structure and ground state.", "r²SCAN can choose the wrong magnetic order, or give one to a crystal that really has none."], "structure": {"cell": {"a": 10.237, "c": 6.33}, "sites": [["La", "6c", 0.1473, 0.375, 0], ["Mn", "2a", 0, 0, 0.3006], ["In", "2b", "1/3", "2/3", 0.4268], ["S", "2b", "1/3", "2/3", 0.8064], ["S", "6c", 0.0846, 0.5711, 0.2591], ["S", "6c", 0.095, 0.2321, 0.5672]], "relaxed_in": "r²SCAN", "starting_structure": "a guess, made by putting other elements into another crystal's structure, and relaxing or resizing it with learned potentials"}, "values": {"band_gap_eV": 3.08, "gap_type": "indirect", "valence_top_at": "A", "conduction_bottom_at": "L", "least_direct_gap_eV": 3.15, "least_direct_gap_at": "L", "band_gap_with_spin_orbit_eV": null}, "ground_state": {"method": "r²SCAN", "program": "dft", "energy_above_hull_meV_per_atom": 0, "band_gap_eV": 2.08, "magnetic_order": "antiferromagnetic"}, "run_times": {"this_property": ["HSE06 single point (24 atoms, 16 k-points, spin-polarised): 65 s on 16 vCPUs (AMD EPYC)."]}}